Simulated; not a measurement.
{"formula": "HfO2", "space_group": "Pnma", "property": "point defect", "of": {"defect": "C on O's site", "site": ["O", "4c", 0.4775, 0.25, 0.8404]}, "method": {"name": "DD-RSH-CAM supercell at one k-point, with the atoms held where r²SCAN left them after a search in PBEsol, and corrected for its size", "program": "VASP 6.6.1, with our DFT code for the band gap and the permittivities, and pydefect 0.10.1 for the correction", "known_error": "Four deep acceptors' levels were 0.4 to 1.2 eV deeper than measured."}, "notes": ["The remaining notes are on the crystal's structure and ground state.", "The gap in r²SCAN is typically 20 to 30% too narrow, by our tests."], "caution": "Some of these results are doubtful; see the notes after them.", "values": {"host_band_gap_eV": 5.66, "stable_charges": [4, 2, 0, -1, -2], "further_charges_may_be_stable": true, "transition_levels": [{"charges": "+4/+2", "above_valence_band_eV": 2.58, "below_conduction_band_eV": 3.08}, {"charges": "+2/0", "above_valence_band_eV": 3.55, "below_conduction_band_eV": 2.11}, {"charges": "0/-1", "above_valence_band_eV": 3.58, "below_conduction_band_eV": 2.09}, {"charges": "-1/-2", "above_valence_band_eV": 3.62, "below_conduction_band_eV": 2.05}]}, "structure": {"cell": {"a": 5.541, "b": 3.317, "c": 6.468}, "sites": [["Hf", "4c", 0.2479, 0.25, 0.109], ["O", "4c", 0.3602, 0.25, 0.4244], ["O", "4c", 0.4775, 0.25, 0.8404]], "relaxed_in": "r²SCAN", "starting_structure": "a calculated one from the Materials Project"}, "ground_state": {"method": "r²SCAN", "program": "our DFT code", "energy_above_hull_meV_per_atom": 116, "magnetic_order": "none"}, "notes_on_the_results": {"notes": ["Charges from +4 to −2 were calculated, in a supercell of 96 atoms whose images lie 10.8 Å apart. There, at one mean-value k-point, away from Γ, VASP relaxed 23 defect structures with PBEsol, and then, with r²SCAN, the best at each charge that the defect held. A relaxation stops, often at its first step in the second functional, once it is predicted to gain under 4 meV more in the first or 8 meV in the second, and that gain is counted. One that runs out of steps may have up to 50 meV left. The size correction (after Kumagai and Oba) uses a static permittivity of 25 to 27 by axis. Of two sites it is on the one that is lowest at a charge of −2, by 0.95 eV in PBEsol. Its other charges were started only there, and on another site its levels may differ.", "VASP then ran DD-RSH-CAM on seven of the defect's structures and on the perfect cell, with the atoms held. Those are the states that were stable in r²SCAN or might become so, and the hybrid hasn't tested any other charge. The valence-band top is the perfect cell's highest level, moved by r²SCAN's step from its k-point to the true top, and the gap of 5.7 eV is DD-RSH-CAM's by our DFT code. These values leave out spin–orbit coupling, which narrows the ground state's gap by 0.05 eV. DD-RSH-CAM's share of exact exchange falls from 100% at short range to 19% at long range, which is the inverse of the crystal's electronic permittivity, and is half way between at 0.3 Å. Where a band edge is made of d levels whose shell isn't full, DD-RSH-CAM's gap can be far too wide: by 1 to 3 eV in the monoxides from MnO to NiO (Liu et al., 2020, J. Phys.: Condens. Matter 32, 015502). In our tests it is 0.7 eV too wide in TiO₂, whose shell is empty, and in LiCoO₂, whose cobalt has no moment, it is 6.5 eV where HSE06 gives 4.2.", "As the Fermi level rises through the gap, the defect's charge goes from +4 to +2, then 0, then −1, then −2. (+4/+2) lies 2.58 eV above the valence-band top and 3.08 eV below the conduction-band bottom. It takes more than one electron at once (negative U), and there the charge +3 lies 0.31 eV higher. (+2/0) lies 3.55 eV above the valence-band top and 2.11 eV below the conduction-band bottom. It takes more than one electron at once (negative U), and there the charge +1 lies 0.26 eV higher. (0/−1) lies 3.58 eV above the valence-band top and 2.09 eV below the conduction-band bottom. (−1/−2) lies 3.62 eV above the valence-band top and 2.05 eV below the conduction-band bottom.", "Counting from the valence-band top, the study from r²SCAN's energies, in HSE06's gap of 5.0 eV, has (+4/+2) at 1.89 eV; (+2/−1) at 2.81 eV; (−1/−2) at 3.21 eV. That puts (+4/+2) 3.09 eV, (+2/−1) 2.17 eV and (−1/−2) 1.77 eV below HSE06's conduction-band bottom.", "At a charge of −2, it has 5 Hf at 2.14 to 2.38 Å and 5 O at 2.58 to 2.74 Å, where O had 5 Hf at 2.15 to 2.56 Å and 5 O at 2.55 to 2.61 Å. At a charge of −1, with one unpaired electron and 68% of the atoms' spin on one C and one Hf, it has 5 Hf at 2.28 to 2.37 Å and 8 O at 2.50 to 2.77 Å, where O had 5 Hf at 2.15 to 2.56 Å and 8 O at 2.55 to 2.77 Å. At a charge of 0, it has 4 O at 1.55 to 2.71 Å and 5 Hf at 2.32 to 2.43 Å, where O had 5 Hf at 2.15 to 2.56 Å and 5 O at 2.55 to 2.61 Å (of which 1 O is now 2.84 Å away), and lies 0.3 Å off the site, and one O atom has moved 0.8 Å towards the defect's site. At a charge of +2, it has 4 O at 1.46 to 2.73 Å and 4 Hf at 2.44 to 2.47 Å, where O had 5 Hf at 2.15 to 2.56 Å and 5 O at 2.55 to 2.61 Å (of which 1 Hf is now 2.70 Å away and 1 O is now 3.03 Å away), and lies 0.5 Å off the site, and 2 O atoms have moved 0.7 Å towards the defect's site. At a charge of +4, it has 4 O at 1.41 to 2.71 Å and 2 Hf at 2.26 Å, where O had 5 Hf at 2.15 to 2.56 Å and 5 O at 2.55 to 2.61 Å (of which 3 Hf are now 3.36 to 4.03 Å away and 2 O are now 3.74 Å away), and lies 1.6 Å off the site.", "At a charge of +4, DD-RSH-CAM leaves a force of 0.9 eV/Å, net of any in the perfect cell, on an atom, so that state might gain up to some tenths of an eV by relaxing.", "No charge more positive than +4 was calculated, though it may reach one, so a level may be missing. Only the nearest neighbours are listed, so longer bonds may be left out.", "The charge −1 is stable by only 0.02 eV, which is within this method's error, so it may not be stable at all.", "The remaining notes are on the crystal's structure and ground state.", "The crystal lies 116 meV per atom above another structure of this formula, a measured one (COD 1528988) in space group P2_1/c."]}, "run_times": {"this_property": ["Our DFT code, r²SCAN DFPT permittivity and Born charges with their ground state (12 atoms, 72 k-points, further k-points of its own for the field's response): 10 s on 16 vCPUs (AMD EPYC).", "Our DFT code, RPA@r²SCAN dielectric matrix at one q-point with its ground state (12 atoms, 4 k-points, 1,067 empty bands, 150 eV screening cutoff): 16 s on 16 vCPUs (Intel Xeon).", "Our DFT code, DD-RSH-CAM single point (12 atoms, 54 k-points): 26 s on 16 vCPUs (AMD EPYC).", "Our DFT code, r²SCAN single point (12 atoms, 72 k-points): 4 s on 4 vCPUs (Intel Xeon 6975P-C).", "Our DFT code, HSE06 single point (12 atoms, 54 k-points): 21 s on 16 vCPUs (AMD EPYC).", "Our DFT code, r²SCAN single point with band energies (12 atoms, 250 k-points, bands at 4 k-points): 8 s on 4 vCPUs (AMD EPYC 9R45).", "Our DFT code, r²SCAN DFPT Γ-point phonons, permittivity and Born charges with their ground state (12 atoms, 72 k-points, further k-points of its own for the field's response): 21 s on 16 vCPUs (AMD EPYC).", "pydefect, finite-size charge corrections, 32 runs: 1 to 3 s each on 4 vCPUs, summing to 65 s.", "Its runs, timed or not, include those on the perfect crystal, and the semilocal search for the defect's structures."]}}